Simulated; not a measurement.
{"formula": "WPt6Au", "space_group": "P4/mmm", "property": "optical response and colour of a metal", "method": {"name": "r²SCAN", "program": "dft", "known_error": "In our tests on 21 metals, its reflectance near 633 nm missed the measured one by 4 percentage points in the median, but by 19 to 28 in copper, TiN and AuAl₂, and in an earlier test by 38 in VN."}, "notes": ["The spectrum is that of independent particles, without local fields or spin–orbit coupling. The free electrons' damping isn't calculated, but taken as 0.1 eV. The transitions between bands are smeared by 0.1 eV, and their lifetimes, which would smooth peaks and dips, are left out.", "A reflectance is a flat surface's at normal incidence, and the colour is that of its mirror reflection in daylight. They and ε are means over polarisations. The film is free-standing and has that mean ε, and the sunlight is AM1.5G. The sphere is far smaller than the wavelength, and a value for a range is a mean over photon energy.", "The lowest plasmon is taken as the first energy at which ε₁ rises through zero with an ε₂ under 2, or under 5 if that zero is sharp."], "structure": {"cell": {"a": 3.977, "c": 7.857}, "sites": [["W", "1a", 0, 0, 0], ["Pt", "1c", 0.5, 0.5, 0], ["Pt", "1d", 0.5, 0.5, 0.5], ["Pt", "4i", 0, 0.5, 0.2367], ["Au", "1b", 0, 0, 0.5]], "relaxed_in": "r²SCAN", "starting_structure": "a calculated one from the Alexandria database"}, "values": {"unscreened_plasma_energy_of_free_electrons_eV": 3.79, "least_unscreened_plasma_energy_over_polarisations_eV": 2.79, "polarisation_of_plasmon_and_onset": "across c", "lowest_plasmon_eV": null, "interband_onset_eV": null, "reflectance_percent": {"450 nm": 68, "550 nm": 70, "633 nm": 70, "650 nm": 71}, "permittivity_at_633_nm": {"ε1": -10, "ε2": 46}, "interband_ε2": {"0.5 eV": 71, "0.75 eV": 68, "1 eV": 58, "1.25 eV": 54, "1.5 eV": 57, "2 eV": 45, "3 eV": 18, "5 eV": 6.8}, "plasmonic_quality_−ε1/ε2_at_633_nm": 0.22, "colour_CIELAB": {"L*": 87, "a*": 0, "b*": 1, "C*": 1}, "sunlight_absorbed_by_an_opaque_piece_percent": 32, "daylight_through_a_10_nm_film_percent": 10, "width_of_hyperbolic_range_eV": 0.0, "absorption_of_a_small_sphere_in_water_um2_per_um3": {"400 to 700 nm": 8.8, "700 to 1350 nm": 2.2}, "mean_interband_ε2_from_800_to_2500_nm": 61}, "ground_state": {"method": "r²SCAN", "program": "dft", "energy_above_hull_meV_per_atom": 28, "magnetic_order": "none"}, "notes_on_the_results": {"notes": ["The free electrons' plasma energy is 3.79 eV (4.2 across c and 2.8 along c). The plasmon is given for light polarised across c, where the crystal conducts best. That polarisation's ε₁ first rises through zero at 0.46 eV, but with an ε₂ of 88 that is too damped to count as a plasmon. That polarisation has no plasmon up to 24 eV.", "Up to 8 eV, the mean ε₂ of the transitions between bands has a local peak of 64 at 1.6 eV. For light polarised across c, the ε₂ of the transitions between bands is already over 1 at 0.3 eV, the lowest energy that is looked at, so no onset is given.", "At 633 nm, depending on the polarisation, it reflects 69% across c and 72% along c, a contrast of 3 points.", "The absorption of a small sphere of it in water has no strong, clear peak between 0.5 and 5 eV, but rises to 77 μm² per μm³ by 5 eV. The sphere's plasmon needs ε₁ near −3.5 and a small ε₂.", "From 1.60 eV to 1.88 eV, ε₁ is negative for one polarisation and positive for another, and that is the widest of several such stretches. But to count as hyperbolic it has to be larger in size than ε₂ in both, and no such range is 0.05 eV wide. Within that stretch it comes nearest at 1.71 eV, where ε is −13 + 56i across c and 15 + 69i along c."]}, "run_times": {"this_property": ["r²SCAN single point with independent-particle optics (8 atoms, 486 k-points, 144 bands, k·p interpolation between the k-points): 2.1 min on 4 vCPUs (AMD EPYC)."]}}